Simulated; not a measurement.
{"formula": "Mg3Fe2O7", "space_group": "Cmc2_1", "property": "lattice thermal conductivity", "of": {"temperature_K": 300}, "method": {"name": "the phonons' Boltzmann equation with three-phonon, four-phonon and isotope scattering but none by spins, and wave-like tunnelling between branches, on forces from r²SCAN+U", "program": "The DFT code, phono3py 4.13 and FourPhonon 1.3, with our own scripts for the force constants", "known_error": "In our test of r²SCAN near 300 K on 44 crystals that are bonded in three dimensions, it lay typically 13% above single crystals' measured values and 50% above polycrystals', and one in ten was off by a factor of 2. None of those was a metal or a magnet, or held hydrogen."}, "notes": ["The crystal is taken as perfectly ordered, and any mixing of its elements on one kind of site, as in a solid solution, would usually lower the conductivity, and greatly if their masses differ widely.", "The conductivity is a mean over directions, for the perfect lattice as it is at 0 K, whether or not that survives to this temperature.", "The force constants were fitted to the forces in 36 randomly displaced supercells, with Born charges found by perturbation theory with PBEsol+U, on the crystal as relaxed in that, with a U of 3.5 eV on Fe.", "The strongest bonds set the cubic forces' share, which says little of a loosely held atom.", "The carriers' medians are weighted by the heat that each mode carries, and that of the free path needn't be the product of the other two. These medians follow whichever modes still carry the heat, so more scattering can raise them.", "Branches are counted from the lowest at each wavevector.", "The phonons' mesh has 294 wavevectors, and a listed mode's share of the heat is that of all its equivalent wavevectors together. The modes nearest Γ also stand for the longer waves that the mesh misses, so their shares, and those of the lowest frequencies, depend on the mesh.", "Tunnelling between branches is in the conductivity, and is left out of the shares of the heat and of the medians.", "An element's sites are numbered in the order in which the structure lists them.", "The heat capacity and the diffusivity too are the vibrations' alone.", "Wavevectors q are in the reciprocal axes of the conventional cell.", "The remaining notes are on the crystal's structure and ground state.", "In our tests on oxides, the gap in r²SCAN with a U missed measured ones by 0.5 eV on average, and was about as often too wide as too narrow.", "r²SCAN+U can choose the wrong magnetic order, or give one to a crystal that really has none."], "values": {"conductivity_W_per_m_K": 3.8, "conductivity_by_axis_W_per_m_K": {"a": 3.9, "b": 3.9, "c": 3.8}, "isotopically_pure_conductivity_W_per_m_K": 3.9, "conductivity_in_100_nm_grains_W_per_m_K": 3.1, "conductivity_by_axis_within_one_100_nm_grain_W_per_m_K": {"a": 2.8, "b": 3.2, "c": 3.1}, "frequency_below_which_heat_is_carried_in_100_nm_grains_cm-1": {"50%": 87, "90%": 324}, "percent_of_heat_by_the_lowest_three_branches_in_100_nm_grains": 63, "lattice_thermal_diffusivity_mm2_per_s": 1.2, "isochoric_heat_capacity_MJ_per_m3_K": 3.22, "heat_carriers": {"median_free_path_nm": 24, "median_speed_km_per_s": 3.9, "median_lifetime_ps": 5.5, "percent_of_heat_capacity_that_carries_half_the_heat": 0.41}, "frequency_below_which_heat_is_carried_cm-1": {"50%": 73, "90%": 281}, "percent_of_heat_by_frequency_cm-1": {"0 to 50": 18, "50 to 100": 49, "100 to 150": 12, "150 to 200": 5, "200 to 250": 3, "250 to 300": 3, "300 to 350": 3, "350 to 400": 1, "over 400": 5}, "percent_of_heat_by_branch": {"1": 19, "2": 32, "3": 21, "4": 2, "5": 5, "6": 2, "7 to 72": 19}, "modes_that_carry_the_most_heat": [{"branch": 3, "at": "q = (1/3, 0, 0)", "equivalent_wavevectors": 2, "frequency_cm-1": 53, "speed_km_per_s": 8.1, "lifetime_ps": 23, "percent_of_heat": 7.6}, {"branch": 3, "at": "q = (0, 0, 1/7)", "equivalent_wavevectors": 2, "frequency_cm-1": 72, "speed_km_per_s": 7.9, "lifetime_ps": 9.3, "percent_of_heat": 4.7}, {"branch": 2, "at": "q = (1/3, 1/7, 1/7)", "equivalent_wavevectors": 8, "frequency_cm-1": 65, "speed_km_per_s": 4.3, "lifetime_ps": 9.3, "percent_of_heat": 4.0}, {"branch": 2, "at": "q = (0, 1/7, 1/7)", "equivalent_wavevectors": 4, "frequency_cm-1": 60, "speed_km_per_s": 4.5, "lifetime_ps": 14, "percent_of_heat": 3.7}, {"branch": 3, "at": "q = (1/3, 0, 1/7)", "equivalent_wavevectors": 4, "frequency_cm-1": 84, "speed_km_per_s": 7.0, "lifetime_ps": 5.8, "percent_of_heat": 3.5}, {"branch": 2, "at": "q = (1/3, 0, 0)", "equivalent_wavevectors": 2, "frequency_cm-1": 28, "speed_km_per_s": 4.3, "lifetime_ps": 34, "percent_of_heat": 3.2}, {"branch": 2, "at": "q = (1/3, 1/7, 0)", "equivalent_wavevectors": 4, "frequency_cm-1": 52, "speed_km_per_s": 4.5, "lifetime_ps": 12, "percent_of_heat": 3.2}, {"branch": 2, "at": "q = (0, 1/7, 0)", "equivalent_wavevectors": 2, "frequency_cm-1": 40, "speed_km_per_s": 4.2, "lifetime_ps": 18, "percent_of_heat": 2.8}], "heat_capacity_weighted_anharmonic_linewidth_percent_of_frequency": 2.5, "cubic_forces_at_classical_thermal_displacements_percent_of_harmonic": 15, "four_phonon_percent_of_heat_carrying_phonons_scattering": 12, "tunnelling_percent_of_conductivity": 22}, "structure": {"cell": {"a": 17.212, "b": 5.037, "c": 5.397}, "sites": [["Mg", "4a", 0, 0.2392, 0], ["Mg", "8b", 0.1912, 0.2436, 0.1574], ["Fe", "8b", 0.1047, 0.248, 0.579], ["O", "4a", 0, 0.378, 0.6278], ["O", "8b", 0.0783, 0.0613, 0.2384], ["O", "8b", 0.1324, 0.4535, 0.8868], ["O", "8b", 0.2056, 0.129, 0.528]], "relaxed_in": "r²SCAN+U (U = 2.5 eV on Fe)", "starting_structure": "a calculated one from the Alexandria database"}, "ground_state": {"method": "r²SCAN+U", "program": "dft", "energy_above_hull_meV_per_atom": 103, "magnetic_order": "antiferromagnetic"}, "notes_on_the_results": {"notes": ["The forces are those of the antiferromagnetic state that was calculated, at 0 K. Its spins or orbitals then have less symmetry than the crystal, so the fit averages the force constants over their domains, and misses the harmonic forces by 0.4%. Heat that the spins carry is left out, and so is their scattering of phonons. That scattering would lower the lattice's part, above all where the spins are disordered. In our test at 300 K, MnF₂, MnO and MnTe, and NiO and Fe₂O₃ with a U, came out at 0.7 to 1.4 times their measured conductivities, but Cr₂O₃ at 3.4 times.", "The conductivity would be 14% higher without four-phonon scattering, and unchanged in the relaxation-time approximation.", "Our own correction for the longest sound waves, which phono3py's mesh samples poorly, gives 14% of the conductivity.", "The grains' walls are taken to scatter every phonon. The conductivity in grains includes 0.85 W/(m K) of tunnelling, which was calculated again with the walls' scattering added to the modes' widths. The values by axis within one grain include tunnelling.", "Tunnelling isn't calculated again for the mean values without four-phonon scattering and with one isotope of each element, but is held at 0.85 W/(m K).", "By the fitted force constants, the lowest optical mode at Γ is 95 cm⁻¹, with 53% of its kinetic energy on O (28% on O2 and 20% on O3), 25% on Fe and 22% on Mg (11% on Mg1 and 11% on Mg2); and the lowest mode of the waves that double the cell, at the zone-boundary point q = (1, 0, 0), is 69 cm⁻¹, moving the atoms mostly along c, with 43% of its kinetic energy on O (18% on O2 and 13% on O3), 32% on Fe and 25% on Mg (21% on Mg2). A mode can be low because its atoms are heavy, so these shares needn't show which atom is held most loosely.", "A separate calculation of its harmonic spectrum, by frozen waves, found no imaginary mode at its own wavevectors."]}, "run_times": {"this_property": ["Drawing of randomly displaced supercells: 4 s on 4 vCPUs (Intel Xeon).", "r²SCAN+U single point, 40 runs (spin-polarised): from 46 s (144 atoms, 6 k-points) to 6.4 min (240 atoms, 9 k-points) on 16 vCPUs, summing to 90 min.", "PBEsol+U single point, 3 runs (48 atoms, spin-polarised): from 50 s (24 k-points) to 2.0 min (96 k-points) on 4 vCPUs, summing to 4.3 min.", "PBEsol+U single point (48 atoms, 96 k-points, spin-polarised): 59 s on 16 vCPUs (AMD EPYC).", "PBEsol+U search for the lowest filling of the orbitals (48 atoms, 9 k-points, spin-polarised, light settings): 79 s on 4 vCPUs (AMD EPYC 7R43).", "PBEsol+U relaxation (48 atoms, 36 k-points, spin-polarised, 7 steps): 63 s on 16 vCPUs (AMD EPYC).", "PBEsol+U single point with band energies, 3 runs (48 atoms, 96 k-points, spin-polarised): from 61 s (bands at 11 k-points) to 1.9 min (bands at 112 k-points) on 16 vCPUs, summing to 4.2 min.", "PBEsol+U DFPT permittivity and Born charges with their ground state (48 atoms, 96 k-points, 384-point k-mesh for the field's response in a reduced basis, spin-polarised): 15 min on 32 vCPUs (AMD EPYC).", "phono3py and FourPhonon, phonon Boltzmann transport with three-phonon scattering and randomly sampled four-phonon processes, after a fit of force constants to given forces (24 atoms, 294 three-phonon q-points): 7.1 min on 16 vCPUs (AMD EPYC).", "Together these used 36 vCPU-hours."]}}